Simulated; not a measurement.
{"case": "Cl as an interstitial at the interface of Ti₅Si₃(0001) on Si₀.₅Ge₀.₅(111)", "method": "The results below are calculated by density functional theory, and not measured. Each follows the name of its functional. The learned potential PET-MAD relaxed 229 starting structures. From its lowest, the roomiest holes, forms found in other regions and displacements of the best, r²SCAN in our DFT code (PAW, 500 eV, Gaussian smearing of 0.1 eV) relaxed 30 to 0.02 eV/Å on a shifted 3×3 k-mesh, and gave the listed sites' values on 6×6. The slab has a dipole correction. Its two ends are held, at the distance that PET-MAD's relaxation or else the clean cell gave, unless r²SCAN's stress across it was over 0.3 GPa and so reset that. HSE06, also in our DFT code, ran on the whole cell at r²SCAN's structures. Its value is its difference from r²SCAN on 4×4, added to r²SCAN's. Taking that on 3×3 instead moves the energies and shifts that are given by up to 0.01 eV. For 3 of HSE06's sites our DFT code warned that a state with a gap or unpaired electrons might lie lower, which wasn't pursued. Band edges are the bulk crystal's in the same functional, placed in the cell by the potential at its atoms. For the lower density, only each region's lowest site, and any undistorted rival of a distorted one, were relaxed again by r²SCAN in a wider cell, with spin where they had it and values on 3×3. The meshes leave a change of under about 0.03 eV between the densities unresolved. A site has spin only where a moment is given. Nothing has spin–orbit coupling.", "check_against_measurements": "This method failed its check against measurements: r²SCAN missed 14 segregation and partition energies at silicides and germanides by 0.46 eV (root mean square), against 0.28 eV for guessing zero, though nearly all of those rest on one study each and about half weren't at equilibrium. Its shifts at the lowest site missed 22 measured changes in the effective barrier, mostly at unknown densities of dopant, by 0.26 eV, against 0.29 eV for guessing no change, and had the right sign for only 11 of the 15 that were 0.1 eV or more. No measurement tested the segregation energy from the semiconductor's interior, which site is lowest, the barriers themselves, or any value in HSE06 or at the lower density.", "numerical_checks": "In 24 cases at contacts, r²SCAN single points in VASP came within 0.08 eV of our DFT code's for one segregation energy each and any shift, and a finer k-mesh moved those by up to 0.04 eV. A longer search found no lower site for that energy but for a form of Se in Si that only a dense sheet can take. A slab thinner by a fifth moved four dopants' energies at one contact by up to 0.07 eV from the semiconductor's interior and 0.13 eV from the metal's.", "limits": "This is one ordered interface at 0 K, with one dopant atom in each cell. It has no steps, dislocations, vacancies, clusters or second phases, which can dominate a real sample, and nothing tests whether so much of the dopant would dissolve.", "interface": "Calculated figures here are r²SCAN's, unless another method is named. Ti₅Si₃ (Mn₅Si₃ type, space group P6_3/mcm, with a = 7.45 and c = 5.11 Å before straining) is laid with its (0001) face on Si₀.₅Ge₀.₅(111), and its [−1 0 1 0] direction along the semiconductor's [1 1 −2]. The semiconductor has r²SCAN's own lattice, and the contact is strained to fit it, by +5.4% both along that direction and across it. That leaves it under a mean tension of 11.2 GPa, which a relaxed film lacks. That stress lowers a dopant's energy inside the contact by about 0.35 eV for each 5 Å³ that it adds, and does the opposite for one that shrinks the crystal. This orientation was picked because it fits a small cell, and needn't be the one in which a real film grows. The SiGe is an ordered stand-in for the random alloy, in which every atom has two Si and two Ge neighbours. The Si₀.₅Ge₀.₅ ends in a plane of 2 Ge and 1 Si (a whole one has 4). The next plane has 3 Ti and 3 Si, and the one over it 2 Ti and 1 Si. At the interface, 1 Si lies off the contact's own sites, and is counted with it. The bonds from the semiconductor to the contact, up to 1.2 times the sum of the covalent radii, are 7 Ge–Ti of 2.62 to 3.10 Å, 5 Si–Ti of 2.62 to 2.94 Å, 3 Ge–Si of 2.55 to 2.77 Å and 1 Si–Si of 2.38 Å. The slab has 30 Å of the semiconductor under 15 Å of the contact. The contact's far face is held on the strained crystal's sites, and is bare. The clean slab is calculated without spin, though r²SCAN would give the contact moments of up to 0.6 μB an atom. Hydrogen closes every bond of the semiconductor's far face. The learned potential PET-MAD searched over where each crystal ends and how the two lie, with single atoms of Ti and Si added or removed, and r²SCAN relaxed 9 of its lowest structures. The lowest that stayed abrupt was taken. Short anneals with that potential then found no lower arrangement of the same atoms. The search may have missed a lower structure, and kept only abrupt ones, so any mixing or further reaction of the two crystals is left out. The structure wasn't compared with a measured one.", "definitions": "The segregation energy is that of the cell with Cl on the lowest site found at the interface, less that with it on the lowest found in one side's interior, both as an interstitial. It is negative where the dopant prefers the interface, which reaches from about 2.7 Å under the boundary to 4.1 Å over it. The boundary is the height at which Si₀.₅Ge₀.₅, below, meets Ti₅Si₃. The energies in sites count from that lowest site at the interface. Every cell is neutral and has one dopant, so in an interior too the dopants form a sheet. Its carriers can pass to the other side, 1 to 2 nm away, so that reference isn't a bulk crystal's at a set Fermi level. The shift is the doped cell's barrier for electrons less the clean cell's, from the electrostatic potential at the deep atoms of each side, so that it includes any band bending in the first 1 to 2 nm. The barrier for holes changes by as much the other way. A barrier lies between the Fermi level and a band edge of bulk Si₀.₅Ge₀.₅, and is negative where the Fermi level is in that band. It wasn't tried in place of Si, Ge or Ti, where it may lie lower.", "warnings": ["In r²SCAN the fit leaves Ti₅Si₃ under a mean tension of 11.2 GPa, which can move a misfitting dopant's energy there by tenths of an eV from a relaxed film's.", "Some of these results are doubtful; see the notes after them."], "dopant_density_in_1e14_per_cm2": 1.88, "segregation_energy_eV": {"from the interior of Si₀.₅Ge₀.₅": {"r2SCAN": null, "HSE06": null}, "from the interior of Ti₅Si₃": {"r2SCAN": null, "HSE06": null}}, "electron_barrier_shift_eV": {"r2SCAN": null, "HSE06": null}, "lowest_site_at_the_interface": {"relaxed_in": "r2SCAN", "place": "the interface", "sort": "as an interstitial", "height_over_the_boundary_A": -1.3, "neighbours": "1 Ti at 2.39 Å and 1 Ge at 2.51 Å", "an_atom_beside_it_bonds_to_one_beside_its_copy_in_the_next_cell": true, "largest_move_of_another_atom_A": 1.2}, "partition_energy_eV": {"inside Ti₅Si₃ less inside Si₀.₅Ge₀.₅": {"r2SCAN": -4.16, "HSE06": -4.03}}, "barriers_eV": {"r2SCAN": {"clean": {"for electrons": 0.47, "for holes": 0.13}}, "HSE06": {"clean": {"for electrons": 0.62, "for holes": 0.3}}}, "at_a_lower_density_in_r2SCAN": {"dopant_density_in_1e14_per_cm2": 0.63, "segregation_energy_eV": {"from the interior of Si₀.₅Ge₀.₅": -1.58, "from the interior of Ti₅Si₃": 2.8}, "electron_barrier_shift_eV": -0.01, "neighbours_at_the_interface": "1 Ge at 2.29 Å and 1 Ti at 2.43 Å"}, "sites": [{"relaxed_in": "r2SCAN", "place": "the interior of Si₀.₅Ge₀.₅", "sort": "as an interstitial", "height_over_the_boundary_A": -15.5, "neighbours": "2 Si at 2.19 to 2.20 Å", "largest_move_of_another_atom_A": 0.7, "counts_as_the_interface": false, "energy_eV": {"r2SCAN": 2.29}, "raises_the_upper_ends_levels_against_the_lowers_by_eV": {"r2SCAN": 0.58}}, {"relaxed_in": "r2SCAN", "place": "the interior of Si₀.₅Ge₀.₅", "sort": "as an interstitial", "height_over_the_boundary_A": -15.5, "neighbours": "2 Si at 2.17 to 2.23 Å", "largest_move_of_another_atom_A": 0.8, "counts_as_the_interface": false, "energy_eV": {"r2SCAN": 2.27, "HSE06": 2.15}, "raises_the_upper_ends_levels_against_the_lowers_by_eV": {"r2SCAN": 0.56}}, {"relaxed_in": "r2SCAN", "place": "the interface", "sort": "as an interstitial", "height_over_the_boundary_A": -1.6, "neighbours": "1 Ti at 2.40 Å", "an_atom_beside_it_bonds_to_one_beside_its_copy_in_the_next_cell": true, "largest_move_of_another_atom_A": 1.2, "counts_as_the_interface": true, "energy_eV": {"r2SCAN": 0.37}, "electron_barrier_shift_eV": {"r2SCAN": null}}, {"relaxed_in": "r2SCAN", "place": "the interface", "sort": "as an interstitial", "height_over_the_boundary_A": -1.4, "neighbours": "1 Si at 2.31 Å and 1 Ti at 2.59 Å", "an_atom_beside_it_bonds_to_one_beside_its_copy_in_the_next_cell": true, "largest_move_of_another_atom_A": 0.9, "counts_as_the_interface": true, "energy_eV": {"r2SCAN": 0.63}, "electron_barrier_shift_eV": {"r2SCAN": null}}, {"relaxed_in": "r2SCAN", "place": "the interface", "sort": "as an interstitial", "height_over_the_boundary_A": -1.3, "neighbours": "1 Ti at 2.39 Å and 1 Ge at 2.51 Å", "an_atom_beside_it_bonds_to_one_beside_its_copy_in_the_next_cell": true, "largest_move_of_another_atom_A": 1.2, "counts_as_the_interface": true, "energy_eV": {"r2SCAN": 0.0, "HSE06": 0.0}, "electron_barrier_shift_eV": {"r2SCAN": null, "HSE06": null}}, {"relaxed_in": "r2SCAN", "place": "the interface", "sort": "as an interstitial", "height_over_the_boundary_A": -0.3, "neighbours": "2 Ti at 2.40 to 2.49 Å and 1 Si at 2.48 Å", "an_atom_beside_it_bonds_to_one_beside_its_copy_in_the_next_cell": true, "largest_move_of_another_atom_A": 1.9, "counts_as_the_interface": true, "energy_eV": {"r2SCAN": 0.59}, "electron_barrier_shift_eV": {"r2SCAN": null}}, {"relaxed_in": "r2SCAN", "place": "the interior of Ti₅Si₃", "sort": "as an interstitial", "height_over_the_boundary_A": 7.2, "neighbours": "6 Ti at 2.46 to 2.48 Å", "counts_as_the_interface": false, "energy_eV": {"r2SCAN": -1.9, "HSE06": -1.89}}, {"relaxed_in": "r2SCAN", "place": "the interior of Ti₅Si₃", "sort": "as an interstitial", "height_over_the_boundary_A": 9.7, "neighbours": "6 Ti at 2.46 Å", "counts_as_the_interface": false, "energy_eV": {"r2SCAN": -1.85}}], "change_in_an_electrons_potential_energy": {"about": "In r²SCAN, with the dopant on that lowest site: the median over the other atoms in slices of 4 Å, against the deep atoms of Si₀.₅Ge₀.₅.", "height_over_the_boundary_A": [-30, -27, -23, -18, -14, -11, -6, -2, 2, 6, 10, 14], "eV": [0.0, 0.0, 0.0, 0.0, 0.0, -0.01, -0.05, 0.03, 0.35, 0.32, 0.33, 0.33]}, "why_null": ["For r²SCAN's segregation energy from Si₀.₅Ge₀.₅, HSE06's segregation energy from Si₀.₅Ge₀.₅, r²SCAN's segregation energy from Ti₅Si₃, HSE06's segregation energy from Ti₅Si₃, r²SCAN's shift, HSE06's shift and a shift in sites: a site's form may exist only in a dense sheet, and no wider cell bore it out."], "structures": {"about": "Cartesian positions in Å, both relaxed in r²SCAN. The doped one has the lowest site at the interface, and began with the dopant displaced on a site that was already among the lowest. Atoms count from 1.", "cell": [[3.9236, 6.7959, 0.0], [-7.8472, 0.0, 0.0], [0.0, 0.0, 60.7639]], "boundary_z": 38.28, "held_atoms": [1, 2, 3, 4, 13, 14, 15, 16, 25, 26, 27, 28, 131, 132, 133, 134, 135, 136, 137, 138], "clean": ["Si -3.925 4.602 8.063", "Ge -1.963 3.435 8.769", "Ge -1.963 1.110 8.037", "Si -0.001 0.017 8.863", "Si 0.001 0.054 11.219", "Ge -1.961 5.701 11.991", "Ge -1.964 3.386 11.210", "Si -0.003 2.272 12.037", "Si 0.000 2.311 14.403", "Ge -5.886 1.172 15.193", "Ge -1.965 5.651 14.429", "Si -0.003 4.526 15.238", "Si -0.001 4.602 8.062", "Ge 1.960 3.435 8.769", "Ge -5.887 1.110 8.037", "Si -3.925 0.017 8.862", "Si -3.923 0.054 11.218", "Ge 1.962 5.701 11.991", "Ge -5.888 3.386 11.210", "Si -3.927 2.272 12.035", "Si -3.924 2.310 14.402", "Ge -1.963 1.172 15.194", "Ge 1.958 5.651 14.429", "Si -3.927 4.526 15.235", "H -3.925 4.667 6.569", "H -1.963 1.046 6.500", "H -0.001 4.667 6.569", "H -5.888 1.046 6.500", "Si -0.001 4.568 17.606", "Ge 1.962 3.433 18.399", "Ge -5.889 1.119 17.632", "Si -0.004 6.786 18.439", "Si -3.925 0.032 20.810", "Ge 1.962 5.694 21.603", "Ge -5.888 3.380 20.836", "Si -3.928 2.251 21.643", "Si -3.925 2.294 24.014", "Ge -1.960 1.160 24.802", "Ge 1.960 5.640 24.041", "Si -3.930 4.511 24.857", "Si -3.928 4.553 27.234", "Ge -1.956 3.418 28.010", "Ge -1.960 1.107 27.238", "Si -3.928 6.778 28.063", "Si 0.001 0.027 30.443", "Ge -1.943 5.681 31.192", "Ge -1.951 3.361 30.449", "Si -0.014 2.236 31.330", "Si -3.924 4.567 17.602", "Ge -1.964 3.433 18.399", "Ge -1.966 1.119 17.632", "Si -3.928 6.785 18.433", "Si -0.001 0.031 20.802", "Ge -1.966 5.693 21.603", "Ge -1.967 3.380 20.836", "Si -0.005 2.250 21.631", "Si -0.002 2.292 23.998", "Ge -5.892 1.159 24.799", "Ge -1.970 5.639 24.042", "Si -0.005 4.508 24.833", "Si -0.001 4.550 27.199", "Ge 1.948 3.412 28.014", "Ge -5.897 1.105 27.233", "Si -0.007 6.773 28.014", "Si -3.925 0.025 30.373", "Ge 1.943 5.676 31.170", "Ge -5.909 3.349 30.455", "Si -3.924 2.236 31.218", "Si -0.021 2.264 33.738", "Ge -5.853 1.143 34.424", "Ge -1.909 5.637 33.627", "Si 0.007 4.500 34.562", "Si 0.105 4.795 36.967", "Ge -5.733 3.351 37.549", "Ge -5.653 0.936 36.883", "Si -3.915 2.264 33.576", "Ge -2.017 1.100 34.472", "Ge 1.905 5.627 33.595", "Si -3.932 4.529 34.270", "Si -3.913 4.677 36.593", "Ge -1.986 3.378 37.223", "Ge -2.347 0.851 36.961", "Si -0.076 0.141 37.522", "Ti -5.255 2.636 40.262", "Ti -1.227 0.363 40.229", "Ti -0.185 6.680 38.833", "Ti -3.491 4.781 39.179", "Ti -2.377 6.594 41.858", "Ti -2.340 3.151 41.785", "Ti 0.672 4.854 41.817", "Si -6.628 0.625 39.458", "Si -2.849 2.185 39.390", "Si 1.766 4.957 39.509", "Si 0.238 2.172 41.691", "Si -3.673 0.791 41.615", "Si -4.486 4.864 41.666", "Ti -1.328 0.348 42.931", "Ti -5.258 2.598 42.937", "Ti -0.344 3.162 44.219", "Ti -0.332 6.615 44.209", "Ti -3.324 4.878 44.217", "Si -6.806 0.755 44.251", "Si -2.872 2.215 44.225", "Si 1.743 4.875 44.243", "Si -1.313 4.951 40.336", "Ti -0.216 3.097 39.137", "Ti -5.260 2.613 45.488", "Ti -1.337 0.346 45.482", "Ti -2.333 6.601 46.741", "Ti -2.334 3.150 46.738", "Ti 0.657 4.875 46.744", "Si 0.196 2.221 46.737", "Si -3.729 0.731 46.738", "Si -4.404 4.877 46.739", "Ti -1.334 0.346 47.997", "Ti -5.255 2.608 50.495", "Ti -5.261 2.609 47.998", "Ti -1.335 0.343 50.497", "Ti -0.341 3.158 49.259", "Ti -0.341 6.595 49.258", "Ti -3.322 4.875 49.257", "Ti -2.324 6.590 51.761", "Ti -2.325 3.153 51.758", "Ti 0.651 4.871 51.759", "Si -6.793 0.735 49.250", "Si -2.866 2.221 49.243", "Si 1.731 4.875 49.248", "Si 0.204 2.212 51.788", "Si -3.722 0.736 51.789", "Si -4.403 4.874 51.788", "Ti -1.332 0.343 53.008", "Ti -5.255 2.608 53.008", "Ti -0.336 3.149 54.264", "Ti -0.336 6.598 54.264", "Ti -3.323 4.874 54.264", "Si -6.786 0.730 54.264", "Si -2.863 2.222 54.264", "Si 1.730 4.874 54.264"], "doped": ["Si -3.925 4.602 7.457", "Ge -1.963 3.435 8.163", "Ge -1.963 1.110 7.432", "Si -0.001 0.017 8.257", "Si -0.005 0.038 10.614", "Ge -1.968 5.683 11.390", "Ge -1.970 3.370 10.605", "Si -0.010 2.254 11.433", "Si -0.011 2.279 13.801", "Ge -5.898 1.139 14.594", "Ge -1.976 5.619 13.829", "Si -0.016 4.492 14.638", "Si -0.001 4.602 7.456", "Ge 1.960 3.435 8.163", "Ge -5.887 1.110 7.432", "Si -3.925 0.017 8.257", "Si -3.928 0.038 10.615", "Ge 1.956 5.683 11.390", "Ge -5.894 3.370 10.605", "Si -3.933 2.254 11.433", "Si -3.935 2.280 13.802", "Ge -1.974 1.139 14.594", "Ge 1.947 5.620 13.829", "Si -3.940 4.493 14.639", "H -3.925 4.667 5.964", "H -1.963 1.046 5.894", "H -0.001 4.667 5.963", "H -5.888 1.046 5.894", "Si -0.017 4.519 17.008", "Ge 1.943 3.383 17.807", "Ge -5.907 1.072 17.033", "Si -0.023 6.737 17.836", "Si -3.948 -0.031 20.205", "Ge 1.934 5.631 21.006", "Ge -5.914 3.315 20.247", "Si -3.952 2.181 21.048", "Si -3.954 2.207 23.419", "Ge -1.994 1.074 24.228", "Ge 1.924 5.564 23.442", "Si -3.961 4.430 24.231", "Si -3.966 4.459 26.593", "Ge -2.012 3.331 27.397", "Ge -2.003 1.004 26.672", "Si -3.963 6.656 27.465", "Si -0.039 -0.121 29.841", "Ge -1.999 5.548 30.680", "Ge -2.027 3.266 29.825", "Si -0.065 2.125 30.563", "Si -3.941 4.520 17.010", "Ge -1.980 3.384 17.807", "Ge -1.983 1.072 17.034", "Si -3.946 6.738 17.840", "Si -0.024 -0.030 20.211", "Ge -1.986 5.631 21.008", "Ge -1.989 3.316 20.247", "Si -0.029 2.184 21.053", "Si -0.031 2.212 23.428", "Ge -5.917 1.076 24.226", "Ge -1.995 5.564 23.445", "Si -0.035 4.433 24.253", "Si -0.038 4.464 26.625", "Ge 1.928 3.330 27.410", "Ge -5.927 1.008 26.669", "Si -0.045 6.673 27.485", "Si -3.970 -0.093 29.868", "Ge 1.914 5.558 30.659", "Ge -5.927 3.260 29.845", "Si -3.970 2.139 30.676", "Si -0.052 2.151 32.895", "Ge -5.957 1.030 33.710", "Ge -1.981 5.463 33.151", "Si -0.020 4.281 33.927", "Si 0.113 3.523 36.189", "Ge -5.626 3.167 37.592", "Ge -6.495 1.412 36.028", "Si -3.959 2.175 33.057", "Ge -1.979 1.031 33.786", "Ge 1.902 5.488 33.115", "Si -3.982 4.386 33.940", "Si -4.021 4.550 36.324", "Ge -2.089 3.387 37.172", "Ge -1.820 1.142 36.237", "Si -0.018 -0.058 37.323", "Ti -5.253 2.620 40.195", "Ti -1.288 0.406 40.297", "Ti -0.210 6.731 39.122", "Ti -3.461 4.827 39.132", "Ti -2.388 6.667 41.782", "Ti -2.348 3.161 41.736", "Ti 0.687 4.913 41.839", "Si -6.739 0.683 39.332", "Si -2.840 2.177 39.350", "Si 1.740 4.979 39.470", "Si 0.231 2.224 41.676", "Si -3.687 0.826 41.664", "Si -4.483 4.890 41.633", "Ti -1.321 0.365 42.947", "Ti -5.257 2.648 42.924", "Ti -0.322 3.182 44.215", "Ti -0.320 6.644 44.206", "Ti -3.318 4.908 44.200", "Si -6.782 0.777 44.236", "Si -2.859 2.254 44.219", "Si 1.753 4.900 44.257", "Si -1.329 4.951 40.352", "Ti -0.200 3.192 39.129", "Ti -5.244 2.631 45.487", "Ti -1.322 0.377 45.480", "Ti -2.320 6.624 46.738", "Ti -2.321 3.177 46.738", "Ti 0.666 4.899 46.748", "Si 0.209 2.244 46.734", "Si -3.716 0.758 46.740", "Si -4.389 4.898 46.729", "Ti -1.321 0.362 47.995", "Ti -5.246 2.618 50.491", "Ti -5.251 2.631 47.996", "Ti -1.328 0.354 50.494", "Ti -0.332 3.171 49.255", "Ti -0.332 6.612 49.253", "Ti -3.313 4.888 49.254", "Ti -2.319 6.599 51.758", "Ti -2.320 3.161 51.758", "Ti 0.657 4.879 51.758", "Si -6.783 0.749 49.247", "Si -2.855 2.236 49.240", "Si 1.739 4.891 49.248", "Si 0.208 2.219 51.787", "Si -3.717 0.743 51.788", "Si -4.397 4.880 51.788", "Ti -1.332 0.343 53.008", "Ti -5.255 2.608 53.008", "Ti -0.336 3.149 54.264", "Ti -0.336 6.598 54.264", "Ti -3.323 4.874 54.264", "Si -6.786 0.730 54.264", "Si -2.863 2.222 54.264", "Si 1.730 4.874 54.264", "Cl 0.002 6.651 36.739"]}, "notes_on_the_results": {"warnings": ["On one or more of the main sites, an atom beside Cl bonds to one beside its copy in the next cell. A lone dopant may not be able to take that form, so any values at the lower density are the better guide."]}, "run_times": ["r²SCAN relaxation in our DFT code, 52 runs (138 to 139 atoms): 245 to 1,114 s each on 16 vCPUs (AMD EPYC).", "search of the dopant's sites with the learned potential PET-MAD (138 atoms): 372 s on 16 vCPUs (Intel Xeon).", "run in our DFT code that needed a larger machine, 4 runs (139 atoms): 757 to 2,714 s each on 16 vCPUs (AMD EPYC).", "r²SCAN relaxation in our DFT code, 7 runs (139 to 415 atoms): 493 to 2,595 s each on 32 vCPUs (AMD EPYC).", "r²SCAN single point in our DFT code, 22 runs (138 to 139 atoms): 70 to 752 s each on 16 vCPUs (AMD EPYC, Intel Xeon).", "HSE06 single point in our DFT code, 4 runs (138 to 139 atoms): 438 to 583 s each on 60 vCPUs (AMD EPYC, Intel Xeon).", "HSE06 single point in our DFT code, 4 runs (138 to 139 atoms): 329 to 376 s each on 32 vCPUs (AMD EPYC).", "HSE06 single point in our DFT code, 3 runs (138 to 139 atoms): 3,067 to 3,750 s each on 60 vCPUs (Intel Xeon).", "HSE06 single point in our DFT code, 3 runs (138 to 139 atoms): 243 to 355 s each on 16 vCPUs (AMD EPYC).", "run in our DFT code that needed a larger machine, 2 runs (415 atoms): 1,531 to 1,939 s each on 32 vCPUs (AMD EPYC).", "r²SCAN relaxation in our DFT code, 2 runs (415 atoms): 1,299 to 1,301 s each on 60 vCPUs (Intel Xeon).", "r²SCAN single point in our DFT code, 4 runs (414 to 415 atoms): 392 to 1,076 s each on 60 vCPUs (Intel Xeon).", "r²SCAN band edges of a bulk crystal in our DFT code, 2 runs (4 atoms): 8 to 9 s each on 16 vCPUs (AMD EPYC).", "HSE06 band edges of a bulk crystal in our DFT code (4 atoms): 20 s on 16 vCPUs (AMD EPYC)."]}